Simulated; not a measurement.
{"formula": "Ti6IrSb", "space_group": "Pm-3", "property": "orbital make-up of the electronic states", "method": {"name": "r²SCAN, with Löwdin's projections of the states", "program": "our DFT code", "known_error": "In our tests on 61 crystals, our DFT code and VASP agreed within 0.05 eV on a centre and 1 point on a share nine times in ten, but another choice of orbitals often changes a share by 10 to 60% of itself, and typically moves a centre by 0.1 eV, or by 0.3 for an early metal's d and 0.7 for a metal's p."}, "notes": ["Our DFT code projects the states on free atoms' orbitals, made orthogonal by Löwdin's method, and our own script averages over energy, so counts and shares are approximate.", "A shell's centre is the mean energy of the middle 80% of its filled states, over all its element's atoms, and its marks are the means around their 10% and 90% points. Its count includes its share of the bonds, so a formally empty shell has one too.", "Energies are from the Fermi level, and states are counted down to −12 eV, or −17 for Ti 3d, Sb 5s and Sb 5p. A shell may have gaps between its marks, so its centre is a mean and needn't be a level. Weight in a distant band can pull a mark far out, and the centre too.", "Densities of states are of both spins, and are converged to about 5%, except beside narrow peaks and in dips. Those at the Fermi level are averaged over about 0.1 eV, so beside a steep edge they take in its tail.", "The rest of the states lies in shells that aren't named, such as most elements' outer s, or in no orbital, as between the atoms. Most metals' empty p shells aren't projected on, so their neighbours' counts and shares take in part of that weight.", "These states are calculated without spin–orbit coupling, which would split Ir 5d and Sb 5p."], "caution": "The crystal's structure or ground state is in some doubt; see the notes after the results.", "values": {"filled_shells": {"Ti 3d": {"electrons_per_atom": 3.0, "centre_eV": -1.28, "lower_mark_eV": -3.8, "upper_mark_eV": -0.2}, "Ir 5d": {"electrons_per_atom": 7.9, "centre_eV": -3.0, "lower_mark_eV": -3.6, "upper_mark_eV": -1.5}, "Sb 5s": {"electrons_per_atom": 1.5, "centre_eV": -10.73, "lower_mark_eV": -11.0, "upper_mark_eV": -7.8}, "Sb 5p": {"electrons_per_atom": 3.8, "centre_eV": -4.13, "lower_mark_eV": -5.4, "upper_mark_eV": -2.1}}, "states_at_the_fermi_level_per_eV_per_atom": 1.14, "mean_states_per_eV_per_atom_in_ranges_from_the_fermi_level": {"−1.5 to 0 eV": 1.27, "−0.3 to 0 eV": 1.36, "0 to 0.3 eV": 0.76, "0 to 1.5 eV": 0.95}, "shares_at_the_fermi_level_percent": {"Ti 3d": 87, "Ir 5d": 3, "Sb 5p": 1, "the rest": 8}, "states_at_the_fermi_level_per_eV_per_atom_of_its_element": {"Ti 3d": 1.32, "Ir 5d": 0.31, "Sb 5s": 0.01, "Sb 5p": 0.11}}, "structure": {"cell": {"a": 5.097}, "sites": [["Ti", "6f", 0.2369, 0, 0.5], ["Ir", "1a", 0, 0, 0], ["Sb", "1b", 0.5, 0.5, 0.5]], "relaxed_in": "r²SCAN", "starting_structure": "a calculated one, made by putting other elements into a structure from the Materials Project or the Crystallography Open Database and relaxing it with the learned potential PET-OMat"}, "ground_state": {"method": "r²SCAN", "program": "our DFT code", "energy_above_hull_meV_per_atom": 16, "magnetic_order": "antiferromagnetic", "kind_of_order_is_decided_in_this_method": false}, "notes_on_the_results": {"notes": ["Within 1.5 eV of the Fermi level the density of states, per eV and atom and averaged over about 0.1 eV, is highest (1.94) at −0.50 eV. It stays above half of that from −1.03 to +0.08 eV. Within 1.5 eV of the Fermi level it is lowest (0.61) at +0.25 eV.", "The remaining notes are on the crystal's structure and ground state.", "The magnetic order is undecided, since the lowest states are too close to rank with confidence. Only some starts reach its moments, and DFT often gives such a metal moments that the real one lacks, so this one's may not be real."]}, "run_times": {"this_property": ["Our DFT code, r²SCAN single point with density of states (16 atoms, 175 k-points, 1,053-point k-mesh for the density of states, spin-polarised): 56 s on 16 vCPUs (AMD EPYC)."]}}